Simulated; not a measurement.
{"formula": "RbAg2BiCl6", "space_group": "R3", "property": "refractive index and optical absorption", "method": {"name": "r²SCAN with spin–orbit coupling, by independent particles, with the shift that would give HSE06's gap without the coupling, and without excitons, local fields or phonons", "program": "dft", "known_error": "In our tests it missed 15 measured gaps of compounds of Tl, Pb or Bi by 0.4 eV on average, mostly too low, and eight refractive indices were 4% too high."}, "notes": ["Each transition is smeared by 0.1 eV, which limits how well an onset is placed.", "The remaining notes are on the crystal's structure and ground state.", "r²SCAN+rVV10 puts Cu's and Ag's filled d levels too high, so such a compound's gap is typically 1 to 2 eV too narrow, and can close.", "With spin–orbit coupling a gap in r²SCAN+rVV10 is usually too narrow, so it needn't be nearer the real one than the gap without."], "values": {"refractive_index_at_long_wavelengths": 1.95, "electronic_permittivity": 3.82, "refractive_index_at_589_nm": 2.03, "refractive_index_at_589_nm_by_polarisation": {"across c": 2.04, "along c": 2.02}, "birefringence_at_long_wavelengths": 0.021, "birefringence_at_589_nm": 0.029, "abbe_number": 14, "onset_of_direct_absorption_at_1_per_μm_eV": 3.02, "onset_above_band_gap_eV": 0.06, "onset_of_direct_absorption_at_10_per_μm_eV": 3.8, "direct_absorption_at_589_nm_per_μm": 0, "efficiency_of_an_ideal_solar_cell_0.5_μm_thick_by_direct_absorption_percent": 4.1}, "structure": {"cell": {"a": 7.123, "c": 19.002}, "sites": [["Rb", "3a", 0, 0, 0], ["Ag", "3a", 0, 0, 0.2035], ["Ag", "3a", 0, 0, 0.7295], ["Bi", "3a", 0, 0, 0.5316], ["Cl", "9b", 0.0113, 0.3338, 0.7951], ["Cl", "9b", 0.1047, 0.7582, 0.2899]], "relaxed_in": "r²SCAN+rVV10", "starting_structure": "a calculated one from the Alexandria database"}, "ground_state": {"method": "r²SCAN+rVV10", "program": "dft", "energy_above_hull_meV_per_atom": 37, "magnetic_order": "none"}, "notes_on_the_results": {"notes": ["Every transition is moved up by 0.95 eV, which without the coupling would make the least direct gap 3.91 eV, as in HSE06. The coupling narrows r²SCAN's least direct gap by 0.89 eV, to 2.07 eV, which the shift makes 3.02 eV. It narrows r²SCAN's band gap by 0.90 eV, and the same change turns the 3.87 eV in HSE06 into 2.96 eV.", "All polarisations reach 1 per μm together, at 3.02 eV.", "Up to 10 eV, the mean ε₂, smoothed by 0.1 eV, has peaks of 1.9 at 4.0 eV, 3.9 at 5.9 eV and 3.7 at 7.8 eV.", "Sunlight (AM1.5G) offers 2.1 mA/cm² above the band gap of 2.96 eV, of which a film 500 nm thick on a mirror, with no reflection at its front, absorbs 1.7 by direct transitions. With only the radiative loss of a perfect absorber with that gap, a film's efficiency would be 4.1%.", "Without the coupling, by the same functional and shift, absorption would reach 1 per μm at 4.07 eV, which is 0.20 eV above its band gap of 3.87 eV; the spread between polarisations would be 0.20 eV; the index at 589 nm would be 1.98; the Abbe number would be 22.5; a film's efficiency would be 0.0%."]}, "run_times": {"this_property": ["r²SCAN single point, 2 runs (10 atoms): 12 s (50 k-points) and 23 s (162 k-points) on 4 vCPUs (Intel Xeon).", "r²SCAN single point with band energies, 3 runs (10 atoms, 50 k-points): from 12 s (bands at 7 k-points) to 23 s (bands at 41 k-points) on 4 vCPUs (Intel Xeon), summing to 48 s.", "HSE06 single point with band energies (10 atoms, 50 k-points, bands at 3 k-points): 38 s on 16 vCPUs (Intel Xeon).", "r²SCAN+SOC single point with band energies (10 atoms, 50 k-points, with a search for the band edges over many further k-points): 27 s on 16 vCPUs (Intel Xeon).", "r²SCAN+SOC single point with independent-particle optics (10 atoms, 4×4×4 k-mesh, 12×12×12 k-mesh for the optics, 204 bands): 7.8 min on 16 vCPUs (Intel Xeon).", "r²SCAN single point with independent-particle optics (10 atoms, 4×4×4 k-mesh, 12×12×12 k-mesh for the optics, 102 bands): 1.8 min on 16 vCPUs (Intel Xeon).", "r²SCAN single point with independent-particle optics (10 atoms, 4×4×4 k-mesh, 102 bands, k·p interpolation between the k-points): 57 s on 4 vCPUs (Intel Xeon).", "Together these used 3.0 vCPU-hours."]}}